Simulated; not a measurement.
{"formula": "Ac2NSBr", "space_group": "C2/m", "property": "Bader charges", "method": {"name": "r²SCAN+rVV10, with Bader's analysis of the density", "program": "our DFT code", "known_error": "In our tests on over 100 crystals, our DFT code's and VASP's mean charges of an element differed by 0.01 e in the median, and by about 0.3 e at most, in perchlorates, where our DFT code's match a calculation with all the electrons."}, "notes": ["Sites are numbered by element in the order of the structure's list, and are given only where an element's atoms differ by 0.05 e or more.", "A Bader charge is not an oxidation state: in a salt it's usually smaller, and in an alloy it also counts how the atoms share the space.", "Our own script averages the atoms' charges, and gives any maximum of the density on a bond between two like atoms of a non-metal or metalloid to those atoms.", "The values leave out spin–orbit coupling.", "The remaining notes are on the crystal's structure and ground state.", "The gap in r²SCAN+rVV10 is typically 20 to 30% too narrow, by our tests."], "values": {"mean_charges_e": {"Ac": 2.02, "N": -1.87, "S": -1.39, "Br": -0.79}, "charges_of_unlike_sites_e": {"Ac1": 1.99, "Ac2": 2.05}, "mean_basin_volumes_Å3": {"Ac": 25.4, "N": 19.9, "S": 30.8, "Br": 39.0}}, "structure": {"cell": {"a": 16.102, "b": 4.218, "c": 9.346, "beta": 117.44}, "sites": [["Ac", "4i", 0.1148, 0, 0.1907], ["Ac", "4i", 0.3876, 0, 0.183], ["N", "4i", 0.0547, 0, 0.8951], ["S", "4i", 0.2608, 0, 0.8285], ["Br", "4i", 0.391, 0, 0.5468]], "relaxed_in": "r²SCAN+rVV10", "starting_structure": "a calculated one from the Alexandria database"}, "ground_state": {"method": "r²SCAN+rVV10", "program": "our DFT code", "energy_above_hull_meV_per_atom": 23, "magnetic_order": "none"}, "run_times": {"this_property": ["Our DFT code, r²SCAN+rVV10 single point with Bader charges (10 atoms, 144 k-points): 9 s on 16 vCPUs (AMD EPYC)."]}}